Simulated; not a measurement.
{"formula": "RbCaInCl6", "space_group": "P-31c", "property": "refractive index and optical absorption", "method": {"name": "r²SCAN+rVV10 by independent particles, moved to HSE06's gap, without excitons, local fields, phonons or spin–orbit coupling", "program": "dft", "known_error": "In our tests on 54 crystals with direct gaps over 1.2 eV, it missed the refractive index measured below the gap by 3% on average, while Abbe numbers were about a quarter too high, and absorption near the edge was often only half the measured."}, "notes": ["The onsets rest on HSE06's gap, which is too narrow in such halides, and leave out excitons, which lower a real edge and so take back part of that error. In our tests on five, that gap lay from 1.5 eV under the measured edge of absorption to 0.3 above it.", "The remaining notes are on the crystal's structure and ground state.", "The gap of a halide in r²SCAN+rVV10 is typically 25 to 35% too narrow, by our tests."], "values": {"refractive_index_at_long_wavelengths": 1.64, "electronic_permittivity": 2.69, "refractive_index_at_589_nm": 1.66, "refractive_index_at_589_nm_by_polarisation": {"across c": 1.67, "along c": 1.65}, "birefringence_at_long_wavelengths": 0.012, "birefringence_at_589_nm": 0.013, "abbe_number": 41, "onset_of_direct_absorption_at_1_per_μm_eV": 5.53, "onset_above_band_gap_eV": 0.13, "onset_of_direct_absorption_at_10_per_μm_eV": 5.71, "direct_absorption_at_589_nm_per_μm": 0, "efficiency_of_an_ideal_solar_cell_0.5_μm_thick_by_direct_absorption_percent": 0.0}, "structure": {"cell": {"a": 6.881, "c": 13.81}, "sites": [["Rb", "2b", 0, 0, 0], ["Ca", "2c", "1/3", "2/3", 0.25], ["In", "2d", "2/3", "1/3", 0.25], ["Cl", "12i", 0.0216, 0.3825, 0.643]], "relaxed_in": "r²SCAN+rVV10", "starting_structure": "a calculated one from the Alexandria database"}, "ground_state": {"method": "r²SCAN+rVV10", "program": "dft", "energy_above_hull_meV_per_atom": 23, "magnetic_order": "none"}, "notes_on_the_results": {"notes": ["Every transition is moved up by 0.86 eV, which makes the least direct gap 5.41 eV, as in HSE06. That is also its band gap, to within 0.02 eV.", "The transition across r²SCAN+rVV10's least direct gap, at Γ, is weak: its Kane energy 2|p|²/m is 0.18 eV, as a mean over polarisations (0.27 across c and 0.00 along c). That is summed over the 2 transitions within about 0.03 eV of the lowest. The first transition at that point whose mean Kane energy is 1 eV or more lies 0.15 eV higher.", "The polarisations' onsets lie close together: their spread, from where one reaches 1 per μm to where all do, is 0.02 eV.", "Up to 12 eV, the mean ε₂, smoothed by 0.1 eV, has peaks of 1.2 at 5.9 eV, 5.0 at 7.8 eV and 4.4 at 9.8 eV."]}, "run_times": {"this_property": ["HSE06 single point with band energies (18 atoms, 12 k-points, bands at 2 k-points): 25 s on 16 vCPUs (Intel Xeon).", "r²SCAN+rVV10 single point with independent-particle optics (18 atoms, 32 k-points, 183 bands, k·p interpolation between the k-points): 2.4 min on 4 vCPUs (Intel Xeon).", "r²SCAN+rVV10 single point with independent-particle optics (18 atoms, 32 k-points, 1 k-point for the optics, 64 empty bands): 64 s on 4 vCPUs (Intel Xeon).", "Together these used 20 vCPU-minutes."]}}